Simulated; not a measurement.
{"formula": "BaVO2(AsO4)", "space_group": "P2_1/c", "property": "band gap under pressure", "method": {"name": "r²SCAN, from cells of slightly less and more volume with the shape and atoms relaxed, at 0 K", "program": "dft", "known_error": "In our tests of r²SCAN on nine mostly stiff crystals without moments, the gap's dE/d ln V was on average 1.0 eV from the measured one and its dE/dP 7 meV per GPa, though a soft crystal's error per GPa can be many times that."}, "notes": ["The remaining notes are on the crystal's structure and ground state.", "In our tests on thirteen oxides of pentavalent V, the gap in r²SCAN was from 13% narrower than the measured one to 30% wider, and more often wider."], "caution": "Some of these results are doubtful; see the notes after them.", "structure": {"cell": {"a": 5.743, "b": 10.223, "c": 8.913, "beta": 90.78}, "sites": [["Ba", "4e", 0.1443, 0.1947, 0.0869], ["V", "4e", 0.3465, 0.5908, 0.0862], ["As", "4e", 0.3461, 0.6148, 0.7198], ["O", "4e", 0.1037, 0.6381, 0.1602], ["O", "4e", 0.1063, 0.5786, 0.6229], ["O", "4e", 0.2857, 0.6761, 0.8941], ["O", "4e", 0.3092, 0.0621, 0.5225], ["O", "4e", 0.4759, 0.2273, 0.8586], ["O", "4e", 0.4876, 0.0326, 0.2345]], "relaxed_in": "r²SCAN", "starting_structure": "a calculated one from the Materials Project"}, "values": {"gap_slope_with_pressure_meV_per_GPa": -15.1, "gap_slope_with_log_volume_eV": 0.91, "least_direct_gap_slope_with_log_volume_eV": 0.88, "hydrostatic_bulk_modulus_GPa": 60.1}, "ground_state": {"method": "r²SCAN", "program": "dft", "energy_above_hull_meV_per_atom": 0, "band_gap_eV": 3.03, "magnetic_order": "none"}, "notes_on_the_results": {"notes": ["With 2% less and more volume (steps of 0.02 in ln V), and the shape and atoms relaxed, the pressure changes by +1.25 and −1.15 GPa, which is a bulk modulus of 60.1 GPa. Each 1% of volume changes a by 0.71%, b by 0.16% and c by 0.13%, and the angles too.", "The r²SCAN gap changes by −18 meV when squeezed and by +18 meV when stretched, so dE/d ln V is 0.91 eV and dE/dP is −15.1 meV per GPa.", "The least direct gap changes by −18 meV when squeezed and by +18 meV when stretched, so its dE/d ln V is 0.88 eV and its dE/dP is −14.7 meV per GPa.", "A slope of under 1 eV in the volume is within the method's error, so even its sign is unsure."]}, "run_times": {"this_property": ["r²SCAN relaxation in a fixed cell, 7 runs (36 atoms, 84 k-points): from 48 s (4 steps) to 1.9 min (7 steps) on 16 vCPUs (AMD EPYC), summing to 8.8 min.", "r²SCAN single point with band energies, 3 runs (36 atoms, 24 k-points): from 29 s (bands at 75 k-points) to 36 s (bands at 74 k-points) on 16 vCPUs (AMD EPYC), summing to 94 s.", "Together these used 2.8 vCPU-hours."]}}